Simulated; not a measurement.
{"formula": "Bi4SnS7", "space_group": "P-3m1", "property": "Seebeck coefficient against doping and temperature", "of": {"carriers": "holes"}, "method": {"name": "Boltzmann equation at a constant relaxation time, on HSE06's bands with spin–orbit coupling, as our own script fitted them to its levels and r²SCAN's", "program": "The DFT code and BoltzTraP2 26.3.1", "known_error": "In our tests on 16 doped crystals with gaps under 1 eV in r²SCAN, it missed 66 measured coefficients by 20 μV/K in the median, and nine in ten by under 70. Our checks add no k-points between the lines that a note describes, so a value can occasionally be off by several times what they show, above all where many bands cross near an edge, as in a supercell."}, "notes": ["The undoped values hang on the gap, and the coefficient above all on the assumption that electrons and holes have the same relaxation time. At 300 K they hold only for a perfect crystal, since a real one's defects can outnumber so few carriers.", "Each mass is that of one parabolic band with as many holes and the same conductivity or Seebeck coefficient. Those are of the holes alone, and count the undoped crystal's own among them.", "While one sign of carrier conducts, the coefficient depends on how the relaxation time changes with energy, and not on its length. The second set of values has scattering in proportion to the density of states, which in doped crystals missed measurements by more, nearly always falling short, and sometimes had the wrong sign.", "The highest power factor is sought among the dopings of 10¹⁷ to 10²¹ per cm³ that give the coefficient the carriers' own sign, and leave the Fermi level within 0.5 eV of the gap.", "Doping only moves the Fermi level in the static crystal's bands, which is crude at 10²¹ per cm³. Phonon drag and polarons are left out, and whether the crystal can be so doped or so heated isn't calculated.", "The remaining notes are on the crystal's structure and ground state.", "The ground state's two gaps alone don't show whether spin–orbit coupling has inverted the bands.", "Without spin–orbit coupling, the gap in r²SCAN+rVV10 of a compound of Pb, Bi or Po can be far wider than the real one, as it is in PbTe and Bi₂Te₃.", "With spin–orbit coupling a gap in r²SCAN+rVV10 is usually too narrow, unless the bands are inverted, so it needn't be nearer the real one than the gap without."], "caution": "Some of these results are doubtful; see the notes after them.", "values": {"net_doping_per_cm3": [1e+18, 1e+19, 1e+20, 1e+21], "seebeck_coefficient_microvolt_per_K": {"300 K": [680, 482, 289, 112], "600 K": [-111, 485, 343, 142], "900 K": [-191, -73, 323, 156]}, "seebeck_coefficient_with_scattering_by_density_of_states_microvolt_per_K": {"300 K": [587, 392, 204, 91], "600 K": [-436, -247, 302, 155], "900 K": [-259, -296, -142, 170]}, "seebeck_coefficient_by_axis_microvolt_per_K": {"a": {"300 K": [700, 502, 308, 122], "600 K": [-144, 486, 352, 149], "900 K": [-203, -94, 324, 159]}, "c": {"300 K": [615, 417, 222, null], "600 K": [466, 479, null, null], "900 K": [319, null, null, null]}}, "conductivity_over_relaxation_time_1e18_per_ohm_m_s": {"300 K": [0.019, 0.19, 1.8, 14], "600 K": [0.062, 0.14, 1.3, 11], "900 K": [0.59, 0.45, 1.1, 8.9]}, "conductivity_over_relaxation_time_by_axis_1e18_per_ohm_m_s": {"a": {"300 K": [0.022, 0.22, 2.1, 19], "600 K": [0.087, 0.18, 1.6, 15], "900 K": [0.86, 0.64, 1.4, 12]}, "c": {"300 K": [0.014, 0.14, 1.2, null], "600 K": [0.01, 0.056, null, null], "900 K": [0.04, null, null, null]}}, "undoped_seebeck_coefficient_microvolt_per_K": {"300 K": -527, "600 K": -280, "900 K": -199}, "undoped_seebeck_coefficient_with_scattering_by_density_of_states_microvolt_per_K": {"300 K": -826, "600 K": -398, "900 K": -254}, "undoped_seebeck_coefficient_by_axis_microvolt_per_K": {"a": {"300 K": -591, "600 K": -299, "900 K": -210}, "c": {"300 K": 362, "600 K": 299, "900 K": 306}}, "undoped_conductivity_over_relaxation_time_1e18_per_ohm_m_s": {"300 K": 0.00026, "600 K": 0.083, "900 K": 0.62}, "undoped_conductivity_over_relaxation_time_by_axis_1e18_per_ohm_m_s": {"a": {"300 K": 0.00037, "600 K": 0.12, "900 K": 0.9}, "c": {"300 K": 5.3e-05, "600 K": 0.008, "900 K": 0.038}}, "undoped_carriers_of_each_sign_per_cm3": {"300 K": 2300000000000000.0, "600 K": 8.8e+17, "900 K": 7.6e+18}, "fermi_level_below_the_valence_band_top_eV": {"300 K": [-0.14, -0.08, -0.02, 0.06], "600 K": [-0.32, -0.22, -0.1, 0.03], "900 K": [-0.39, -0.35, -0.2, 0.0]}, "conductivity_mass_in_electron_masses": {"300 K": [1.5, 1.5, 1.5, 2.0], "600 K": [2.2, 2.2, 2.2, 2.6], "900 K": [2.8, 2.8, 2.8, 3.2]}, "seebeck_mass_in_electron_masses": {"300 K": [4.2, 4.2, 4.3, 4.1], "600 K": [3.4, 3.4, 3.3, 2.8], "900 K": [2.6, 2.6, 2.5, 2.2]}, "highest_power_factor_over_relaxation_time_1e10_W_per_m_K2_s": {"300 K": 21, "600 K": 25, "900 K": 23}, "doping_at_that_power_factor_per_cm3": {"300 K": 4e+20, "600 K": 6e+20, "900 K": 7e+20}, "seebeck_coefficient_at_that_power_factor_microvolt_per_K": {"300 K": 172, "600 K": 194, "900 K": 194}, "gap_of_these_bands_eV": 0.5}, "structure": {"cell": {"a": 4.027, "c": 22.076}, "sites": [["Bi", "2d", "1/3", "2/3", 0.1619], ["Bi", "2d", "1/3", "2/3", 0.4158], ["Sn", "1a", 0, 0, 0], ["S", "1b", 0, 0, 0.5], ["S", "2c", 0, 0, 0.2261], ["S", "2d", "1/3", "2/3", 0.6489], ["S", "2d", "1/3", "2/3", 0.9234]], "relaxed_in": "r²SCAN+rVV10", "starting_structure": "a calculated one, made by putting other elements into a structure from the Materials Project or the Crystallography Open Database and relaxing it with the learned potential PET-OMat"}, "ground_state": {"method": "r²SCAN+rVV10", "program": "dft", "energy_above_hull_meV_per_atom": 42, "magnetic_order": "none"}, "notes_on_the_results": {"notes": ["The bands are r²SCAN's, corrected by a fit to HSE06's own levels at 34 k-points. Near the edges the fit misses a point that is left out of it by about 2 meV, on average.", "The bands have a gap of 0.50 eV, against a gap of 0.26 eV in r²SCAN with spin–orbit coupling. HSE06 was made self-consistent on a thin k-mesh, which can widen a narrow gap by about 0.05 eV.", "The sums count the calculated bands' states within 1.2 eV of the band edges, with BoltzTraP2's limit on the Fermi function's argument (fd._FD_XMAX) set to 60. For the second set, our script finds the mean squared velocity at each energy in bins of 0.005 meV, on up to eight randomly shifted k-meshes.", "BoltzTraP2 interpolated the bands from 413 k-points that symmetry leaves distinct, and misses further points near the edges by about 3 meV. The crystal's lattice planes lie up to 22.1 Å apart, so each k-point near a band edge was put on a line of 16 across the zone, at right angles to those planes. As a check, the sums were repeated with lines of half as many, and with a Fourier series that is smoother from one line to the next, each time with other random shifts. That changes the given tables of Seebeck coefficients and conductivities by 5% or less, with a coefficient's size taken as at least 86 μV/K and at most 500. Any that it changes by over 5%, or doesn't give, is null, as is an axis's coefficient wherever its conductivity is. So is any mass or power factor that rests on one, or itself changes by over 10%, or whose best doping isn't settled.", "The undoped crystal's own electrons and holes change the coefficient by 10 μV/K or more up to 10¹⁹ per cm³ at 600 K and up to 10²⁰ at 900 K, and the second set's often at heavier doping and lower temperature too. Those values, of which some even have their sign reversed, hang on the gap, and on giving electrons and holes the same relaxation time.", "The values without an axis are for grains of all orientations side by side. It can conduct under 5% as well along c as it does at best, so the coefficient there is of little use, and a few carriers of the other sign can set it.", "The remaining notes are on the crystal's structure and ground state.", "Another structure of this formula, one built by analogy with a form of SnSb₄S₇, in space group P2_1/m, lies 16 meV per atom below the crystal."]}, "run_times": {"this_property": ["r²SCAN single point, 2 runs (12 atoms): 9 s (36 k-points) and 13 s (162 k-points) on 4 vCPUs (AMD EPYC).", "r²SCAN single point with band energies (12 atoms, 144 k-points, bands at 72 k-points): 9 s on 16 vCPUs (Intel Xeon).", "r²SCAN single point with band energies (12 atoms, 144 k-points, bands at 31 k-points): 21 s on 4 vCPUs (AMD EPYC).", "r²SCAN+SOC single point with band energies, 7 runs (12 atoms, 98 k-points): from 7 s (bands at 4 k-points) to 1.8 min (bands at 108 k-points) on 16 vCPUs, summing to 6.0 min.", "Gaussian-process model of a hybrid's correction to the bands, 3 runs: 1 s each on 4 vCPUs (Intel Xeon), summing to 3 s.", "HSE06+SOC single point with band energies, 2 runs (12 atoms, 16 k-points, light settings): 2.5 min (bands at 18 k-points) and 2.7 min (bands at 12 k-points) on 16 vCPUs (AMD EPYC).", "BoltzTraP2, band interpolation and Boltzmann transport, 3 runs (12 atoms, 8 bands): from 9 s (209 irreducible k-points) to 34 s (413 irreducible k-points) on 4 vCPUs (AMD EPYC), summing to 74 s.", "Together these used 3.1 vCPU-hours."]}}